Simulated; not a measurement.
{"formula": "HfTi2V", "space_group": "P4/mmm", "property": "optical response and colour of a metal", "method": {"name": "r²SCAN", "program": "dft", "known_error": "In our tests on 21 metals, its reflectance near 633 nm missed the measured one by 4 percentage points in the median, but by 19 to 28 in copper, TiN and AuAl₂, and in an earlier test by 38 in VN."}, "notes": ["The spectrum is that of independent particles, without local fields or spin–orbit coupling. The free electrons' damping isn't calculated, but taken as 0.1 eV. The transitions between bands are smeared by 0.1 eV, and their lifetimes, which would smooth peaks and dips, are left out.", "A reflectance is a flat surface's at normal incidence, and the colour is that of its mirror reflection in daylight. They and ε are means over polarisations. The film is free-standing and has that mean ε, and the sunlight is AM1.5G. The sphere is far smaller than the wavelength, and a value for a range is a mean over photon energy. The dip is the lowest clear local minimum from 390 to 750 nm, and its place is only rough.", "These are the figures of the magnetic order that is given, and can change much with that order. The plasma energy and colour can be far off if the moments are false.", "The lowest plasmon is taken as the first energy at which ε₁ rises through zero with an ε₂ under 2, or under 5 if that zero is sharp. The strongest peak of energy loss can lie far higher. Over 8 eV ε₁ often grazes zero, so the plasmon can be many eV wide, and another zero could have counted. Its energy hasn't been tested against measurement.", "The remaining notes are on the crystal's structure and ground state.", "r²SCAN can give a metal moments that are too large, or that the real one lacks, and can choose the wrong order."], "structure": {"cell": {"a": 3.179, "c": 7.13}, "sites": [["Hf", "1a", 0, 0, 0], ["Ti", "2h", 0.5, 0.5, 0.2773], ["V", "1b", 0, 0, 0.5]], "relaxed_in": "r²SCAN", "starting_structure": "a calculated one from the Alexandria database"}, "values": {"unscreened_plasma_energy_of_free_electrons_eV": 3.65, "least_unscreened_plasma_energy_over_polarisations_eV": 3.31, "polarisation_of_plasmon_and_onset": "across c", "lowest_plasmon_eV": 8.97, "interband_onset_eV": null, "reflectance_percent": {"450 nm": 47, "550 nm": 48, "633 nm": 49, "650 nm": 50}, "permittivity_at_633_nm": {"ε1": 2.2, "ε2": 16}, "dip_in_reflectance": {"wavelength_nm": 480, "reflectance_percent": 46}, "interband_ε2": {"0.5 eV": 64, "0.75 eV": 49, "1 eV": 31, "1.25 eV": 22, "1.5 eV": 21, "2 eV": 16, "3 eV": 18, "5 eV": 7.6}, "colour_CIELAB": {"L*": 75, "a*": 1, "b*": 0, "C*": 1}, "sunlight_absorbed_by_an_opaque_piece_percent": 44, "daylight_through_a_10_nm_film_percent": 27, "width_of_hyperbolic_range_eV": 0.0, "absorption_of_a_small_sphere_in_water_um2_per_um3": {"400 to 700 nm": 13, "700 to 1350 nm": 6.3}, "mean_interband_ε2_from_800_to_2500_nm": 35}, "ground_state": {"method": "r²SCAN", "program": "dft", "energy_above_hull_meV_per_atom": 43, "magnetic_order": "antiferromagnetic"}, "notes_on_the_results": {"notes": ["The free electrons' plasma energy is 3.65 eV (3.8 across c and 3.3 along c). The plasmon is given for light polarised across c, where the crystal conducts best. That polarisation's ε₁ first rises through zero at 1.42 eV, but with an ε₂ of 22 that is too damped to count as a plasmon. The lowest zero that is sharp, or has little loss, is the plasmon at 8.97 eV.", "For light polarised across c, the ε₂ of the transitions between bands is already over 1 at 0.3 eV, the lowest energy that is looked at, so no onset is given. A clear window, in which it stays under 1 just above the plasmon, is looked for only where the plasmon lies under 5 eV.", "At 633 nm, depending on the polarisation, it reflects 50% across c and 45% along c, a contrast of 5 points.", "The absorption of a small sphere of it in water has no strong, clear peak between 0.5 and 5 eV, but rises to 62 μm² per μm³ by 5 eV. The sphere's plasmon needs ε₁ near −3.5 and a small ε₂.", "From 3.22 eV to 3.50 eV, ε₁ is negative for one polarisation and positive for another, and that is the widest of several such stretches. But to count as hyperbolic it has to be larger in size than ε₂ in both, and no such range is 0.05 eV wide. Within that stretch it comes nearest at 3.44 eV, where ε is −0.74 + 17i across c and 0.87 + 18i along c."]}, "run_times": {"this_property": ["r²SCAN single point with independent-particle optics (8 atoms, 2,048 k-points, 148 bands, k·p interpolation between the k-points, spin-polarised): 83 s on 16 vCPUs (AMD EPYC)."]}}